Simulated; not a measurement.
{"formula": "C14H16N2O", "space_group": "P-1", "property": "spin–orbit splittings at the band edges", "method": {"name": "r²SCAN with spin–orbit coupling", "program": "dft", "known_error": "In our tests on 11 semiconductors with no atom heavier than tellurium, r²SCAN's split-off energies were typically 5% under the measured ones (in Carrier and Wei, arXiv:cond-mat/0403409), while its gaps are usually too narrow, and its spin splittings have had only one test against measurement (Sakano et al., arXiv:1205.3005)."}, "notes": ["The bands, and so the gap, were made self-consistent with spin–orbit coupling, with no atom moved.", "The crystal has an inversion, which with time reversal keeps every level twofold, so no band's spins are split.", "Coordinates of k are in the reciprocal axes of the conventional cell.", "The remaining notes are on the crystal's structure and ground state.", "In a crystal of molecules, the gap in r²SCAN+rVV10 was typically 35 to 45% narrower than by G₀W₀ in our tests."], "values": {"r²SCAN_gap_without_the_coupling_eV": 2.55, "r²SCAN_gap_with_the_coupling_eV": 2.55, "valence_top_at": "zone-boundary point k = (0.5, −0.5, 0)", "conduction_bottom_at": "zone-boundary point k = (0.5, −0.5, 0)", "valence_spin_splitting_meV": 0, "valence_spin_splitting_coefficient_α_eV_Å": 0, "conduction_spin_splitting_meV": 0, "conduction_spin_splitting_coefficient_α_eV_Å": 0}, "structure": {"cell": {"a": 5.822, "b": 9.097, "c": 11.57, "alpha": 110.54, "beta": 87.64, "gamma": 98.66}, "sites": [["C", "2i", 0.0164, 0.1313, 0.2401], ["C", "2i", 0.0362, 0.1713, 0.8587], ["C", "2i", 0.054, 0.5821, 0.7187], ["C", "2i", 0.0914, 0.0254, 0.8416], ["C", "2i", 0.096, 0.7577, 0.778], ["C", "2i", 0.1197, 0.806, 0.2292], ["C", "2i", 0.1292, 0.3159, 0.9646], ["C", "2i", 0.2083, 0.849, 0.4313], ["C", "2i", 0.2276, 0.1659, 0.3186], ["C", "2i", 0.2165, 0.5201, 0.6106], ["C", "2i", 0.2764, 0.8399, 0.8729], ["C", "2i", 0.3142, 0.7289, 0.188], ["C", "2i", 0.4074, 0.7777, 0.3987], ["C", "2i", 0.46, 0.7155, 0.2744], ["H", "2i", -0.016, 0.371, 0.0158], ["H", "2i", 0.0789, 0.5282, 0.7874], ["H", "2i", 0.1265, 0.4573, 0.3131], ["H", "2i", 0.1627, 0.9012, 0.5277], ["H", "2i", 0.186, 0.1494, 0.4064], ["H", "2i", 0.1717, 0.3919, 0.5663], ["H", "2i", 0.2042, 0.5756, 0.5418], ["H", "2i", 0.2312, 0.4056, 0.9327], ["H", "2i", 0.2358, 0.2916, 0.029], ["H", "2i", 0.3087, 0.2879, 0.3372], ["H", "2i", 0.3547, 0.0875, 0.2738], ["H", "2i", 0.3535, 0.6869, 0.0904], ["H", "2i", 0.3768, 0.0837, 0.9719], ["H", "2i", 0.3966, 0.5451, 0.6428], ["H", "2i", 0.3858, 0.3408, 0.7537], ["H", "2i", 0.5182, 0.7714, 0.4692], ["O", "2i", 0.4149, 0.7793, 0.9148], ["N", "2i", 0.0649, 0.862, 0.3494], ["N", "2i", 0.2623, 0.9982, 0.9097]], "relaxed_in": "r²SCAN+rVV10", "starting_structure": "a measured one from the Crystallography Open Database"}, "ground_state": {"method": "r²SCAN+rVV10", "program": "dft", "energy_above_hull_meV_per_atom": 152, "magnetic_order": "none"}, "notes_on_the_results": {"notes": ["Without the coupling, neither edge is a threefold level that lies clear of the other bands, so no split-off energy is given.", "The remaining notes are on the crystal's structure and ground state.", "Its volume ends 8% smaller than in the measured structure from which it began. The calculation leaves out thermal and zero-point expansion."]}, "run_times": {"this_property": ["r²SCAN single point, 2 runs (66 atoms): 8 s (24 k-points) and 15 s (72 k-points) on 16 vCPUs (AMD EPYC).", "r²SCAN single point with band energies, 2 runs (66 atoms, 24 k-points): 9 s (bands at 8 k-points) and 18 s (bands at 80 k-points) on 16 vCPUs (AMD EPYC).", "r²SCAN+SOC single point with band energies (66 atoms, 24 k-points, with a search for the band edges over many further k-points): 60 s on 16 vCPUs (Intel Xeon).", "Together these used 29 vCPU-minutes."]}}